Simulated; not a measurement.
{"material": "amorphous Sb₂₄Ge₁₄Te₆₂", "nominal_atomic_percent": {"Ge": 14.0, "Sb": 24.0, "Te": 62.0}, "how_its_cells_were_made": "A learned potential (a NEP) cooled 6 melts of about 100 atoms (starting temperature 1200 K) at 0.7 to 6.3 K/ps, under 0.3 GPa, and another, PET-MAD, annealed them. VASP, in r²SCAN+rVV10 without spin, then relaxed each glass's atoms and volume at 0 K. The melts were cooled under a load, which was chosen to bring six trial glasses near their measured densities. So fast a quench leaves more disorder than a real glass has, and the composition may really crystallise or unmix.", "cell": "Number 5 of 6. One cell's values scatter about the glass's.", "atoms_in_the_cell": {"Ge": 14, "Sb": 24, "Te": 62}, "structure": {"method": "A learned potential's quench, last relaxed in r²SCAN+rVV10 by our DFT code.", "cubic_cell_side_angstrom": 15.047, "positions_angstrom": {"Ge": [[6.47, 10.04, 11.41], [6.99, 13.09, 6.5], [2.49, 10.07, 10.78], [8.28, 8.21, 2.04], [3.08, 12.9, 4.03], [11.53, 1.55, 13.04], [13.5, 4.77, 11.74], [7.57, 0.38, 14.59], [13.71, 9.6, 8.62], [14.95, 2.41, 5.46], [1.08, 14.02, 9.58], [4.79, 7.41, 2.65], [10.11, 4.61, 6.11], [14.42, 14.0, 4.41]], "Sb": [[3.74, 10.11, 8.36], [13.94, 11.99, 1.43], [0.31, 6.9, 2.61], [10.42, 8.51, 6.29], [7.4, 12.54, 11.09], [2.59, 7.44, 7.94], [0.54, 2.82, 12.77], [4.91, 1.11, 9.82], [12.63, 8.66, 14.93], [13.92, 5.87, 6.73], [9.96, 5.12, 13.09], [1.53, 7.79, 13.96], [4.19, 2.86, 13.65], [3.79, 12.98, 12.97], [5.71, 13.61, 2.57], [9.1, 11.59, 0.8], [10.87, 0.8, 6.06], [9.92, 8.91, 10.41], [7.81, 4.02, 9.86], [14.12, 1.51, 1.58], [10.81, 12.29, 7.94], [5.8, 4.6, 6.5], [9.61, 4.56, 2.38], [5.7, 3.16, 2.51]], "Te": [[1.14, 12.2, 11.65], [12.05, 7.37, 8.41], [0.87, 8.06, 10.94], [11.5, 6.39, 4.59], [7.23, 1.3, 7.93], [0.64, 11.72, 4.1], [2.63, 4.78, 12.2], [11.99, 3.38, 7.38], [11.36, 3.25, 10.96], [8.59, 10.56, 8.36], [6.49, 1.96, 12.04], [13.31, 8.83, 2.75], [3.99, 10.48, 4.76], [14.59, 2.29, 9.45], [8.7, 2.85, 4.77], [6.0, 0.09, 4.93], [1.81, 1.19, 8.0], [12.46, 10.54, 6.23], [9.82, 10.07, 3.12], [1.21, 3.12, 0.48], [2.9, 12.29, 0.57], [13.44, 14.38, 10.05], [3.39, 13.84, 6.58], [3.64, 2.82, 5.48], [5.03, 4.38, 9.22], [11.89, 2.99, 0.11], [0.0, 5.1, 9.44], [14.98, 10.17, 14.08], [8.61, 14.2, 1.9], [0.72, 13.94, 0.25], [12.37, 13.97, 2.85], [13.42, 14.51, 6.79], [4.6, 7.08, 5.91], [4.05, 5.14, 1.36], [8.5, 5.97, 7.7], [9.54, 13.14, 5.44], [6.66, 11.13, 4.59], [4.96, 13.18, 9.88], [6.64, 12.84, 13.84], [7.7, 6.14, 11.76], [12.01, 10.78, 10.58], [1.16, 0.73, 3.66], [13.64, 0.0, 12.81], [14.39, 6.21, 14.97], [0.53, 8.3, 6.21], [9.72, 0.34, 8.74], [4.24, 9.98, 12.86], [6.18, 9.11, 0.87], [2.72, 0.84, 12.25], [9.97, 6.91, 0.47], [9.65, 14.85, 12.86], [7.65, 6.25, 3.67], [13.05, 3.13, 3.63], [8.54, 9.42, 12.9], [2.41, 8.65, 1.83], [1.25, 12.21, 7.64], [11.65, 11.76, 14.59], [7.85, 3.27, 0.55], [1.56, 4.54, 5.07], [4.49, 0.87, 1.27], [5.91, 8.42, 9.47], [11.98, 6.99, 12.16]]}}, "density": {"method": "The volume that VASP's r²SCAN+rVV10 gave after the learned potential's quench.", "known_error": "It was about 4% under the measured density in 32 chalcogenide glasses and films.", "g_per_cm3": 5.78}, "thermal_conductivity": {"method": "Calculated by the harmonic theory of Allen and Feldman, in r²SCAN+rVV10 without spin, by our plane-wave PAW DFT code. That relaxed the cell's atoms again at its volume, to 0.003 eV/Å, and found its force constants by perturbation theory, at 300 eV and Γ. They were interpolated to 4×4×4 wavevectors. The long-ranged forces of the Born charges are left out in this cell, where the filled and empty levels at that k-point, which may be a defect's, lie within 0.5 eV, and the levels there are smeared by 0.05 eV. A mode's diffusivity sums its couplings to the others by the heat flux, and we gave that sum's delta function a Gaussian's standard deviation of 0.27 meV, which is four spacings of the lower half of the modes. The modes have Bose–Einstein statistics, and the structure is frozen at every temperature. Anharmonicity, the long free paths of sound waves, any electrons' heat and a film's interfaces are left out.", "known_error": "It usually reads low, and it failed its check on changes. For about 35 chalcogenide glasses and films at room temperature, it gave a median of about 0.75 of the measured value, and 0.6 to 1.15 for eight in ten. Most bulk selenides read about 0.7, as did Ge₂Sb₂Te₅, the best-measured film, while one laboratory's films and two Te-rich glasses mostly read high. It followed the changes among bulk Ge–Ga–Se glasses, but among like tellurides it did worse than assuming none. Other temperatures are unchecked, and many such glasses soften or crystallise below 600 K.", "at_300_k_w_per_m_k": 0.153, "along_x_y_and_z_at_300_k_w_per_m_k": [0.154, 0.165, 0.141], "by_temperature_w_per_m_k": {"100 K": 0.144, "150 K": 0.15, "200 K": 0.152, "250 K": 0.153, "300 K": 0.153, "400 K": 0.154, "500 K": 0.154, "600 K": 0.154}}, "notes_on_the_results": {"remarks": ["4 of the 6 melts showed Bragg peaks at first, and ended amorphous only when cooled again, faster."]}, "run_times": ["r²SCAN+rVV10 relaxation, perturbation theory and Allen–Feldman sums in our DFT code (100 atoms): 3,183 s on 16 vCPUs (AMD EPYC)."]}